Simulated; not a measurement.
{"formula": "SrTi2O5", "space_group": "C2", "property": "Pockels effect", "method": {"name": "r²SCAN perturbation theory for χ⁽²⁾, the Raman tensors, the Born charges and the vibrations at Γ, in a clamped cell at 0 K and at low optical frequency", "program": "The DFT code, with our own scripts for combining those by Veithen, Gonze and Ghosez's formula", "known_error": "In our tests on ten bulk crystals with gaps over 1.5 eV in r²SCAN, a main entry was typically 16% from the measured one and 0.6 to 1.3 times it, but three or four times off against films of AlN and GaN, and other entries were rougher."}, "notes": ["r is in Voigt's notation, with x along a, y along b and z normal to both. Symmetry gives the entries that aren't listed, and all change sign in the inverted crystal.", "Each largest value is over all polarisations of the light and directions of the field. The field's sense, which isn't given, is the one that makes r positive, and its parts' signs follow that.", "A field E changes the refractive index n by −n³rE/2.", "The electrons' and the ions' parts are given for the six largest entries only.", "The remaining notes are on the crystal's structure and ground state.", "The gap in r²SCAN is typically 20 to 30% too narrow, by our tests."], "structure": {"cell": {"a": 16.694, "b": 3.867, "c": 9.293, "beta": 102.14}, "sites": [["Sr", "2a", 0, 0, 0], ["Sr", "4c", 0.1409, 0.0014, 0.5013], ["Ti", "4c", 0.0384, 0.5237, 0.7088], ["Ti", "4c", 0.162, 0.4955, 0.1957], ["Ti", "4c", 0.2068, 0.4926, 0.8715], ["O", "2b", 0, 0.4898, 0.5], ["O", "4c", 0.0356, 0.9899, 0.7093], ["O", "4c", 0.0512, 0.4913, 0.1911], ["O", "4c", 0.1095, 0.4956, 0.9291], ["O", "4c", 0.154, 0.4966, 0.6804], ["O", "4c", 0.1725, 0.9949, 0.1638], ["O", "4c", 0.202, 0.498, 0.3851], ["O", "4c", 0.2356, 0.9942, 0.8964]], "relaxed_in": "r²SCAN", "starting_structure": "a guess, made by putting other elements into another crystal's structure, and relaxing or resizing it with learned potentials"}, "values": {"largest_r_pm_per_V": 16.8, "largest_n3r_pm_per_V": 185, "largest_n3r_over_the_permittivity_along_the_field_pm_per_V": 6.19, "of_the_largest_r": {"light_polarised": "at θ = 62° from z and φ = 82° from x", "field": "at θ = 52° from z and φ = 94° from x", "electrons_part_pm_per_V": 1.36, "ions_part_pm_per_V": 15.4, "clamped_permittivity_along_the_field": 39.0, "vibrations_that_give_most": [{"frequency_cm-1": 279, "part_pm_per_V": 5.25, "kinetic_energy": "63% on O and 36% on Ti"}, {"frequency_cm-1": 48, "part_pm_per_V": 2.63, "kinetic_energy": "52% on Sr, 26% on O and 22% on Ti"}, {"frequency_cm-1": 271, "part_pm_per_V": 2.27, "kinetic_energy": "68% on O and 31% on Ti"}]}, "of_the_largest_n3r_over_the_permittivity": {"light_polarised": "along b", "field": "along b", "refractive_index": 2.245, "r_pm_per_V": 16.1, "electrons_part_pm_per_V": 1.83, "ions_part_pm_per_V": 14.2, "clamped_permittivity_along_the_field": 29.4, "vibrations_that_give_most": [{"frequency_cm-1": 279, "part_pm_per_V": 7.72, "kinetic_energy": "63% on O and 36% on Ti"}, {"frequency_cm-1": 271, "part_pm_per_V": 3.75, "kinetic_energy": "68% on O and 31% on Ti"}]}, "r_pm_per_V": {"r22": 16.1, "r43": 11.7, "r32": 3.83, "r12": 3.51, "r63": 3.37, "r61": 1.94, "r41": -1.61, "r52": 0.12}, "electrons_parts_pm_per_V": {"r22": 1.83, "r43": 0.36, "r32": 0.4, "r12": 0.41, "r63": 0.01, "r61": 0.38}, "ions_parts_pm_per_V": {"r22": 14.2, "r43": 11.4, "r32": 3.44, "r12": 3.11, "r63": 3.36, "r61": 1.56}, "refractive_indices_for_light_polarised": {"at θ = 7° from z and φ = 180° from x": 2.134, "at θ = 83° from z and φ = 0° from x": 2.181, "along b": 2.245}}, "ground_state": {"method": "r²SCAN", "program": "dft", "energy_above_hull_meV_per_atom": 11, "magnetic_order": "none"}, "notes_on_the_results": {"notes": ["The electrons' response keeps r²SCAN's own gap, which is about 2.4 eV on its k-mesh, though a mesh can miss the band edges. The cell is clamped, as above its acoustic resonances, so the part that a piezoelectric strain adds is left out.", "The product n³r is largest for about the same light and field as r."]}, "run_times": {"this_property": ["r²SCAN DFPT Raman tensors and χ⁽²⁾ with their ground state (24 atoms, 32 k-points, 192-point k-mesh for the density and further k-points of its own for the field's response): 4.1 min on 16 vCPUs (AMD EPYC).", "r²SCAN DFPT Γ-point phonons, permittivity and Born charges with their ground state (24 atoms, 36 k-points, further k-points of its own for the field's response): 99 s on 16 vCPUs (AMD EPYC).", "r²SCAN DFPT Γ-point phonons with their ground state (24 atoms, 144 k-points): 3.3 min on 16 vCPUs (AMD EPYC).", "Together these used 2.4 vCPU-hours."]}}